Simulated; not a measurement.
{"molecule": "SiHF2Br", "what": "The cross section and rate for the ionisation of bromodifluorosilane by electrons, with its polarisability, in the gas", "formula": "HBrF2Si", "about": "Each species is calculated as one molecule in vacuum, in its lowest form found. Molecules are chosen to fill series, and some have never been made.", "series": ["The ions of SiF2BrX, in the gas", "The ions of SiHBrX2, in the gas", "The ions of SiHF2X, in the gas", "The ions of SiHFₙBr, in the gas"], "method": {"structure": "The lowest form found of the neutral, a singlet, from starts that the learned potential OrbMol-v2 proposed. It was relaxed in ωB97X-D3(BJ), in PySCF.", "cross_section": "The binary-encounter-Bethe (BEB) model of Kim and Rudd (Phys. Rev. A 50, 3954), a formula with no fitted constant, on the binding and kinetic energies of Hartree–Fock orbitals from PySCF 2.15.1. Those are in def2-TZVP. The level with the largest share (94%) of the orbital that ωB97X-D3(BJ)'s ion lacks is moved to ωB97M-V's vertical ionisation energy, as is any that lies above that, and the others keep Hartree–Fock's energies, which are often too deep. The rates depend strongly on those levels, so they're rougher than the peak. It's the total over all the ions that a collision gives, but leaves out excitation followed by autoionisation. Orbitals of like energies are listed together. Atoms beyond Ne have that basis uncontracted, and SBKJC core potentials, after Huo and Kim (Chem. Phys. Lett. 319, 576). Ionisation from those cores is left out.", "on_G₀W₀'s_levels": "The same sum, on ωB97X-D3(BJ)'s orbitals in that basis, with their binding energies from PySCF's G₀W₀ (density-fitted, by analytic continuation), and with no level moved. Each estimates a band of the photoelectron spectrum, without spin–orbit coupling, though beyond about 20 eV a real band often breaks up into satellites. Levels that DFT puts deeper than 40 eV only keep DFT's energies, and are marked so. A level's make-up is Löwdin's, in the free atoms' orbitals.", "dipole_and_polarisability": "ωB97M-V without its VV10 term, in PySCF, with all electrons in x2c-TZVPPall and diffuse functions. The polarisability is the electronic part alone, from the dipole in small static fields."}, "checks_against_measurements": ["On 13 measured peak cross sections of main-group molecules (etchants, CO2 and halides of Si, Ga, Ge and Sn), BEB on Hartree–Fock's levels is off by a mean of 1.54 Å² (20.6%), and it misses the limits that were set beforehand (20% in values, 50% in their differences, and 85% of those with the right sign). Its mean signed error is -9.8%, and its largest is 3.71 Å². Its differences between related molecules are 38% off, and 10 of the 11 that are clearly not zero have the right sign. On those 13, BEB on G₀W₀'s levels is off by 22.7%, and misses the limits too. On 7 more (alcohols, oxides of nitrogen and C2H2), which are too few to judge, the two are off by 12.5% and 20.6%, or 16.1% and 19.5% with a rough value for SiMe4.", "The rates, and the cross sections away from the peak, aren't checked.", "On 240 measured photoelectron bands up to 20 eV, of 50 small closed-shell molecules with no metal (matched in order), G₀W₀ is off by a mean of 0.24 eV (1.6%) and at most 1.0 eV, which passes the limit of 3% that was set beforehand. On 58 measured first bands of closed shells, many with heavy atoms, G₀W₀ is off by a mean of 0.15 eV (1.3%) and at most 0.5 eV, which passes the limit of 3% that was set beforehand. Radicals' aren't checked.", "On 16 measured polarisabilities (of hydrides, halides, three metallocenes and OsO4), ωB97M-V is off by a mean of 0.31 Å³ (3.6%), which passes the limit of 6% that was set beforehand, as do its trends. Its mean signed error is -2.2%, and its largest is 0.93 Å³. Its differences between related molecules are 11% off, and 23 of the 23 that are clearly not zero have the right sign."], "vertical_ionisation_energy_eV": {"ωB97M-V": 11.63, "PBE0-D3(BJ)": 11.62, "r²SCAN-D4": 11.58, "B2GP-PLYP-D3(BJ)": 11.68, "CCSD(T)": 11.75}, "Hartree–Fock_orbitals_[binding_eV,kinetic_eV,electrons]": [[12.2, 18.9, 4, "moved to the ionisation energy"], [13.9, 25.1, 2], [16.4, 34.8, 2], [18.2, 86.2, 2], [18.6, 83.1, 2], [19.5, 72.1, 4], [20.2, 79.7, 2], [22.2, 63.3, 2], [29.1, 13.3, 2], [44.1, 102.4, 4], [716.1, 1013.4, 4]], "BEB_cross_section_Å²": {"12 eV": 0.0855, "15 eV": 0.877, "20 eV": 2.37, "30 eV": 4.98, "50 eV": 7.31, "70 eV": 7.96, "100 eV": 7.94, "200 eV": 6.56, "500 eV": 4.0, "1000 eV": 2.47}, "its_peak": {"eV": 82, "Å²": 8.03}, "BEB_rate_coefficient_for_Maxwellian_electrons_m³_per_s": {"kT = 2 eV": {"value": 1.2e-16, "with_the_methods'_highest_and_lowest_ionisation_energies": [1.1e-16, 1.2e-16]}, "kT = 3 eV": {"value": 1.1e-15, "with_the_methods'_highest_and_lowest_ionisation_energies": [1.1e-15, 1.2e-15]}, "kT = 5 eV": {"value": 8.5e-15, "with_the_methods'_highest_and_lowest_ionisation_energies": [8.3e-15, 8.6e-15]}, "kT = 10 eV": {"value": 4.9e-14, "with_the_methods'_highest_and_lowest_ionisation_energies": [4.8e-14, 5e-14]}}, "on_G₀W₀'s_levels": {"G₀W₀_levels_[binding_eV,kinetic_eV,electrons,make-up]": [[11.8, 19.1, 2, "92% Br 4p"], [11.9, 21.2, 2, "93% Br 4p"], [13.4, 32.3, 2, "45% Br 4p, 22% H 1s"], [15.4, 50.0, 2, "46% F 2p, 21% Br 4p"], [16.1, 86.9, 2, "97% F 2p"], [16.4, 83.3, 2, "98% F 2p"], [17.4, 64.6, 4, "74% F 2p"], [18.2, 80.8, 2, "91% F 2p"], [20.1, 56.8, 2, "59% F 2p"], [25.1, 13.6, 2, "83% Br 4s"], [38.2, 102.6, 4, "86% F 2s"], [674.4, 1012.9, 4, "100% F 1s", "DFT's"]], "BEB_cross_section_Å²": {"12 eV": 0.0326, "15 eV": 0.812, "20 eV": 2.53, "30 eV": 5.41, "50 eV": 7.95, "70 eV": 8.66, "100 eV": 8.64, "200 eV": 7.14, "500 eV": 4.36, "1000 eV": 2.68}, "its_peak": {"eV": 82, "Å²": 8.73}, "BEB_rate_coefficient_for_Maxwellian_electrons_m³_per_s": {"kT = 2 eV": 1.1e-16, "kT = 3 eV": 1.1e-15, "kT = 5 eV": 8.9e-15, "kT = 10 eV": 5.3e-14}, "agreement": "Its first level, at 11.83 eV, is within 1% of ωB97M-V's vertical ionisation energy without its spin–orbit shift. Its peak is 9% above that on Hartree–Fock's levels, and its rate at kT = 3 eV is 1% below theirs."}, "in_ωB97M-V": {"dipole_moment_D": 1.19, "mean_polarisability_Å³": 6.7}, "atoms_in_ωB97X-D3(BJ)_Å": "Si 0.000 0.000 0.000; H 1.104 -0.761 -0.585; F 0.407 1.525 0.116; F -0.297 -0.531 1.461; Br -1.812 -0.162 -1.197", "run_times": ["ωB97X-D3(BJ) relaxations of a neutral species, with its vibrations, and its single points in four functionals and with spin–orbit coupling, and its ions at that structure, its Hartree–Fock orbitals and its dipole in small fields, in PySCF (5 atoms): 199 s on 4 vCPUs (AMD EPYC).", "ωB97X-D3(BJ) single points of a neutral and its cation, with the neutral's Hartree–Fock orbitals and G0W0 levels, in PySCF (5 atoms): 20 s on 4 vCPUs (AMD EPYC)."]}